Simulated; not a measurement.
{"series": "A free film of polar orthorhombic (Pca2₁) Hf0.5Zr0.5O2 with (001) faces, 6 layers of cations thick, at +1.5% biaxial strain", "what_changes": "what cancels the polarisation's bound charge", "about": "These values are gathered from the members' own records, and the series may have further members that aren't given here. A pair of members is compared in the methods that have both. The methods disagree on it if two put it in opposite orders, each by more than any stated margin, and it's otherwise too close to tell if one is within that margin. Signs are counted likewise. A percentage is null where the mean size is within the margin. Agreement between methods doesn't show that they're right.", "quantities": [{"quantity": "the film's gap, in eV", "methods_and_checks": [{"for": ["nothing"], "about": "Single points, in VASP unless another code is named, on r²SCAN+rVV10 structures that the learned potential PET-MAD searched, at 0 K with static nuclei. One-shot HSE06 is HSE06's energy and levels on r²SCAN+rVV10's orbitals, without self-consistency. The crystals' ionisation energies in HSE06, one-shot or self-consistent, against 9 from photoemission on oxides and GaN: 7% off on average (our mark is 10%), and 3 are too large in size; the changes between them are 71% off (mark 50%), and 24 of 27 go the right way. This missed our marks. A search with twice the effort, from another seed, found a lower form, by over 0.02 J/m², in 0 of 40 bare films that keep their phase. The largest gain was 0.00 J/m², or 0% of their mean surface energy. The records give the forms so found, but a film with no such start may have missed as much. One-shot gaps are wider than self-consistent ones by 10% in TiO2, 32% in CeO2, and within 5% of them in our other compounds that had both."}, {"for": ["1 × (OH⁻ added on the polarisation's positive face and H⁺ added on its negative one)"], "about": "Single points, in VASP unless another code is named, on r²SCAN+rVV10 structures that the learned potential PET-MAD searched, at 0 K with static nuclei. One-shot HSE06 is HSE06's energy and levels on r²SCAN+rVV10's orbitals, without self-consistency. The crystals' ionisation energies in HSE06, one-shot or self-consistent, against 9 from photoemission on oxides and GaN: 7% off on average (our mark is 10%), and 3 are too large in size; the changes between them are 71% off (mark 50%), and 24 of 27 go the right way. This missed our marks. A search with twice the effort, from another seed, found a lower form, by over 0.02 J/m², in 3 of 34 films with an ending or moved ions that keep their phase. The largest gain was 0.09 J/m², or 8% of their mean surface energy. The records give the forms so found, but a film with no such start may have missed as much. With hydrogen on the faces, the levels depend on which of several nearly tied arrangements is lowest. In 33 of our first 94 watered films with several forms, those within 0.1 eV of each other differed by over 0.5 eV in the vacuum's step, and by up to 1.9 eV, or 30% of an ionisation energy. One-shot gaps are wider than self-consistent ones by 10% in TiO2, 32% in CeO2, and within 5% of them in our other compounds that had both."}], "members": [{"member": "nothing", "note": "It has left its phase, as it was cut, and its middle fits the monoclinic (P2₁/c) crystal.", "r²SCAN+rVV10": 4.03, "one-shot HSE06": 5.25, "HSE06": 5.12}, {"member": "1 × (OH⁻ added on the polarisation's positive face and H⁺ added on its negative one)", "r²SCAN+rVV10": 4.03, "one-shot HSE06": 5.2, "HSE06": 5.09}], "agreement": {"margin": 0.05, "all methods": {"on_each_member's_sign": {"agree": 2, "disagree": 0}, "on_each_pair's_order": {"agree": 0, "disagree": 0, "too_close_to_tell": 1}}, "one-shot HSE06 against r²SCAN+rVV10": {"on_each_member's_sign": {"agree": 2, "disagree": 0}, "on_each_pair's_order": {"agree": 0, "disagree": 0, "too_close_to_tell": 1}, "mean_difference": 1.19, "mean_absolute_difference_as_percent_of_the_mean_size": 29.7, "mean_absolute_difference_in_changes_between_members_as_percent_of_their_mean_size": null}, "HSE06 against r²SCAN+rVV10": {"on_each_member's_sign": {"agree": 2, "disagree": 0}, "on_each_pair's_order": {"agree": 0, "disagree": 0, "too_close_to_tell": 1}, "mean_difference": 1.07, "mean_absolute_difference_as_percent_of_the_mean_size": 26.7, "mean_absolute_difference_in_changes_between_members_as_percent_of_their_mean_size": null}}}, {"quantity": "the vacuum's level beside the polarisation's negative face, over that beside its positive one, in eV", "methods_and_checks": [{"for": ["nothing"], "about": "Single points, in VASP unless another code is named, on r²SCAN+rVV10 structures that the learned potential PET-MAD searched, at 0 K with static nuclei. One-shot HSE06 is HSE06's energy and levels on r²SCAN+rVV10's orbitals, without self-consistency. It hasn't been checked against measurements. A search with twice the effort, from another seed, found a lower form, by over 0.02 J/m², in 0 of 40 bare films that keep their phase. The largest gain was 0.00 J/m², or 0% of their mean surface energy. The records give the forms so found, but a film with no such start may have missed as much."}, {"for": ["1 × (OH⁻ added on the polarisation's positive face and H⁺ added on its negative one)"], "about": "Single points, in VASP unless another code is named, on r²SCAN+rVV10 structures that the learned potential PET-MAD searched, at 0 K with static nuclei. One-shot HSE06 is HSE06's energy and levels on r²SCAN+rVV10's orbitals, without self-consistency. It hasn't been checked against measurements. A search with twice the effort, from another seed, found a lower form, by over 0.02 J/m², in 3 of 34 films with an ending or moved ions that keep their phase. The largest gain was 0.09 J/m², or 8% of their mean surface energy. The records give the forms so found, but a film with no such start may have missed as much. With hydrogen on the faces, the levels depend on which of several nearly tied arrangements is lowest. In 33 of our first 94 watered films with several forms, those within 0.1 eV of each other differed by over 0.5 eV in the vacuum's step, and by up to 1.9 eV, or 30% of an ionisation energy."}], "members": [{"member": "nothing", "note": "It has left its phase, as it was cut, and its middle fits the monoclinic (P2₁/c) crystal.", "r²SCAN+rVV10": 0.0, "r²SCAN": 0.0, "PBEsol": 0.0, "LDA": 0.0}, {"member": "1 × (OH⁻ added on the polarisation's positive face and H⁺ added on its negative one)", "r²SCAN+rVV10": -0.34, "r²SCAN": -0.34, "PBEsol": -0.36, "LDA": -0.37}], "agreement": {"margin": 0.05, "all methods": {"on_each_member's_sign": {"agree": 1, "disagree": 0, "too_close_to_tell": 1}, "on_each_pair's_order": {"agree": 1, "disagree": 0}}, "r²SCAN against r²SCAN+rVV10": {"on_each_member's_sign": {"agree": 1, "disagree": 0, "too_close_to_tell": 1}, "on_each_pair's_order": {"agree": 1, "disagree": 0}, "mean_difference": 0.0, "mean_absolute_difference_as_percent_of_the_mean_size": 0.0, "mean_absolute_difference_in_changes_between_members_as_percent_of_their_mean_size": 0.0}, "PBEsol against r²SCAN+rVV10": {"on_each_member's_sign": {"agree": 1, "disagree": 0, "too_close_to_tell": 1}, "on_each_pair's_order": {"agree": 1, "disagree": 0}, "mean_difference": -0.01, "mean_absolute_difference_as_percent_of_the_mean_size": 5.9, "mean_absolute_difference_in_changes_between_members_as_percent_of_their_mean_size": 5.9}, "LDA against r²SCAN+rVV10": {"on_each_member's_sign": {"agree": 1, "disagree": 0, "too_close_to_tell": 1}, "on_each_pair's_order": {"agree": 1, "disagree": 0}, "mean_difference": -0.015, "mean_absolute_difference_as_percent_of_the_mean_size": 8.8, "mean_absolute_difference_in_changes_between_members_as_percent_of_their_mean_size": 8.8}}}]}